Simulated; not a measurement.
{"series": "Core levels after adsorption of the chlorosilanes on amorphous Al₂O₃ with 7.2 OH per nm²", "what_changes": "the number of Cl", "about": "These values are gathered from the members' own records, and the series may have further members that aren't given here. A pair of members is compared in the methods that have both. The methods disagree on it if two put it in opposite orders, each by more than any stated margin, and it's otherwise too close to tell if one is within that margin. Signs are counted likewise. A percentage is null where the mean size is within the margin. Agreement between methods doesn't show that they're right.", "quantities": [{"quantity": "Si 2p3/2 binding energy from the clean face's vacuum level, in eV", "methods_and_checks": ["Plane-wave PAW DFT in VASP 6.6.1, as the difference of total energies with and without a core hole, corrected on a surface for the hole's periodic images. Each functional takes the same structure, which r²SCAN+rVV10 in our DFT code relaxed, mostly from a learned potential's proposal. Each element's binding energies are tied to one measured line, so the functionals' agreement on their size shows little, and it's their changes between members that test them. The runs have a frozen core, and on our test molecules r²SCAN's 2p shifts of Al, Si, P and S were on average 6 to 7% larger than all-electron PySCF's, by up to 0.6 eV, and some metals' were off by as large a share or more. A small shift whose initial- and final-state parts nearly cancel can be off by a larger one. A member with unlike atoms of an element gives the sort that its note names. Unless the quantity names an element, that atom can be of another element from one member to the next, as the one that binds comes first. Outside metals each face has its own zero, its vacuum level, so a change of binding energy between faces includes that of their potentials, and spectra wouldn't show it as it stands. Members can differ in their site and coverage, and their own records have the known errors."], "members": [{"member": "SiH3Cl", "note": "2p3/2 of Si in SiH3Cl, bonded to 3 H and Cl, and to O of the surface; its sort is unchecked against measurements", "r²SCAN": 106.52, "HSE06": 106.57, "PBEsol": 106.36}, {"member": "SiH2Cl2", "note": "2p3/2 of Si in SiH2Cl2, bonded to 2 H and 2 Cl, and to O of the surface; its sort is unchecked against measurements", "r²SCAN": 107.38, "HSE06": 107.44, "PBEsol": 107.18}, {"member": "SiHCl3", "note": "2p3/2 of Si in SiHCl3, bonded to H and 3 Cl, and to O of the surface; its sort is unchecked against measurements", "r²SCAN": 108.08, "HSE06": 108.15, "PBEsol": 107.83}, {"member": "SiCl4", "note": "2p3/2 of Si in SiCl4, bonded to 4 Cl, and to O of the surface; its sort is unchecked against measurements", "r²SCAN": 108.66, "HSE06": 108.75, "PBEsol": 108.37}], "agreement": {"margin": 0.1, "all methods": {"on_each_member's_sign": {"agree": 4, "disagree": 0}, "on_each_pair's_order": {"agree": 6, "disagree": 0}}, "HSE06 against r²SCAN": {"on_each_member's_sign": {"agree": 4, "disagree": 0}, "on_each_pair's_order": {"agree": 6, "disagree": 0}, "mean_difference": 0.0675, "mean_absolute_difference_as_percent_of_the_mean_size": 0.1, "mean_absolute_difference_in_changes_between_members_as_percent_of_their_mean_size": 1.8}, "PBEsol against r²SCAN": {"on_each_member's_sign": {"agree": 4, "disagree": 0}, "on_each_pair's_order": {"agree": 6, "disagree": 0}, "mean_difference": -0.225, "mean_absolute_difference_as_percent_of_the_mean_size": 0.2, "mean_absolute_difference_in_changes_between_members_as_percent_of_their_mean_size": 6.2}}}, {"quantity": "shift of the named atom's line from the free molecule's, in eV", "methods_and_checks": ["Plane-wave PAW DFT in VASP 6.6.1, as the difference of total energies with and without a core hole, corrected on a surface for the hole's periodic images. Each functional takes the same structure, which r²SCAN+rVV10 in our DFT code relaxed, mostly from a learned potential's proposal. Each element's binding energies are tied to one measured line, so the functionals' agreement on their size shows little, and it's their changes between members that test them. The runs have a frozen core, and on our test molecules r²SCAN's 2p shifts of Al, Si, P and S were on average 6 to 7% larger than all-electron PySCF's, by up to 0.6 eV, and some metals' were off by as large a share or more. A small shift whose initial- and final-state parts nearly cancel can be off by a larger one. A member with unlike atoms of an element gives the sort that its note names. Unless the quantity names an element, that atom can be of another element from one member to the next, as the one that binds comes first. Outside metals each face has its own zero, its vacuum level, so a change of binding energy between faces includes that of their potentials, and spectra wouldn't show it as it stands. Members can differ in their site and coverage, and their own records have the known errors."], "members": [{"member": "SiH3Cl", "note": "2p3/2 of Si in SiH3Cl, bonded to 3 H and Cl, and to O of the surface; counted from free SiH3Cl's Si bonded to 3 H and Cl; its sort is unchecked against measurements", "r²SCAN": -1.53, "HSE06": -1.5, "PBEsol": -1.63}, {"member": "SiH2Cl2", "note": "2p3/2 of Si in SiH2Cl2, bonded to 2 H and 2 Cl, and to O of the surface; counted from free SiH2Cl2's Si bonded to 2 H and 2 Cl; its sort is unchecked against measurements", "r²SCAN": -1.47, "HSE06": -1.45, "PBEsol": -1.56}, {"member": "SiHCl3", "note": "2p3/2 of Si in SiHCl3, bonded to H and 3 Cl, and to O of the surface; counted from free SiHCl3's Si bonded to H and 3 Cl; its sort is unchecked against measurements", "r²SCAN": -1.46, "HSE06": -1.45, "PBEsol": -1.55}, {"member": "SiCl4", "note": "2p3/2 of Si in SiCl4, bonded to 4 Cl, and to O of the surface; counted from free SiCl4's Si bonded to 4 Cl; its sort is unchecked against measurements", "r²SCAN": -1.54, "HSE06": -1.52, "PBEsol": -1.62}], "agreement": {"margin": 0.1, "all methods": {"on_each_member's_sign": {"agree": 4, "disagree": 0}, "on_each_pair's_order": {"agree": 0, "disagree": 0, "too_close_to_tell": 6}}, "HSE06 against r²SCAN": {"on_each_member's_sign": {"agree": 4, "disagree": 0}, "on_each_pair's_order": {"agree": 0, "disagree": 0, "too_close_to_tell": 6}, "mean_difference": 0.02, "mean_absolute_difference_as_percent_of_the_mean_size": 1.3, "mean_absolute_difference_in_changes_between_members_as_percent_of_their_mean_size": null}, "PBEsol against r²SCAN": {"on_each_member's_sign": {"agree": 4, "disagree": 0}, "on_each_pair's_order": {"agree": 0, "disagree": 0, "too_close_to_tell": 6}, "mean_difference": -0.09, "mean_absolute_difference_as_percent_of_the_mean_size": 6.0, "mean_absolute_difference_in_changes_between_members_as_percent_of_their_mean_size": null}}}, {"quantity": "Cl 2p3/2 binding energy from the clean face's vacuum level, in eV", "methods_and_checks": ["Plane-wave PAW DFT in VASP 6.6.1, as the difference of total energies with and without a core hole, corrected on a surface for the hole's periodic images. Each functional takes the same structure, which r²SCAN+rVV10 in our DFT code relaxed, mostly from a learned potential's proposal. Each element's binding energies are tied to one measured line, so the functionals' agreement on their size shows little, and it's their changes between members that test them. The runs have a frozen core, and on our test molecules r²SCAN's 2p shifts of Al, Si, P and S were on average 6 to 7% larger than all-electron PySCF's, by up to 0.6 eV, and some metals' were off by as large a share or more. A small shift whose initial- and final-state parts nearly cancel can be off by a larger one. A member with unlike atoms of an element gives the sort that its note names. Unless the quantity names an element, that atom can be of another element from one member to the next, as the one that binds comes first. Outside metals each face has its own zero, its vacuum level, so a change of binding energy between faces includes that of their potentials, and spectra wouldn't show it as it stands. Members can differ in their site and coverage, and their own records have the known errors."], "members": [{"member": "SiH3Cl", "note": "2p3/2 of Cl in SiH3Cl, bonded to Si; its sort is unchecked against measurements", "r²SCAN": 203.42, "HSE06": 203.37, "PBEsol": 203.44}, {"member": "SiH2Cl2", "note": "2p3/2 of Cl in SiH2Cl2, bonded to Si; the mean of 1 at 203.55 and 1 at 204.85 in r²SCAN; its sort is unchecked against measurements", "r²SCAN": 204.2, "HSE06": 204.17, "PBEsol": 204.18}, {"member": "SiHCl3", "note": "2p3/2 of Cl in SiHCl3, bonded to Si; the mean of 1 at 203.65 and 2 at 204.84 in r²SCAN; its sort is unchecked against measurements", "r²SCAN": 204.44, "HSE06": 204.43, "PBEsol": 204.42}, {"member": "SiCl4", "note": "2p3/2 of Cl in SiCl4, bonded to Si; the mean of 2 at 203.97 and 2 at 204.61 in r²SCAN; its sort is unchecked against measurements", "r²SCAN": 204.29, "HSE06": 204.29, "PBEsol": 204.26}], "agreement": {"margin": 0.1, "all methods": {"on_each_member's_sign": {"agree": 4, "disagree": 0}, "on_each_pair's_order": {"agree": 5, "disagree": 0, "too_close_to_tell": 1}}, "HSE06 against r²SCAN": {"on_each_member's_sign": {"agree": 4, "disagree": 0}, "on_each_pair's_order": {"agree": 5, "disagree": 0, "too_close_to_tell": 1}, "mean_difference": -0.0225, "mean_absolute_difference_as_percent_of_the_mean_size": 0.0, "mean_absolute_difference_in_changes_between_members_as_percent_of_their_mean_size": 5.4}, "PBEsol against r²SCAN": {"on_each_member's_sign": {"agree": 4, "disagree": 0}, "on_each_pair's_order": {"agree": 5, "disagree": 0, "too_close_to_tell": 1}, "mean_difference": -0.0125, "mean_absolute_difference_as_percent_of_the_mean_size": 0.0, "mean_absolute_difference_in_changes_between_members_as_percent_of_their_mean_size": 4.8}}}, {"quantity": "shift from the substrate's own line, of a surface atom that the species has changed, in eV", "methods_and_checks": ["Plane-wave PAW DFT in VASP 6.6.1, as the difference of total energies with and without a core hole, corrected on a surface for the hole's periodic images. Each functional takes the same structure, which r²SCAN+rVV10 in our DFT code relaxed, mostly from a learned potential's proposal. Each element's binding energies are tied to one measured line, so the functionals' agreement on their size shows little, and it's their changes between members that test them. The runs have a frozen core, and on our test molecules r²SCAN's 2p shifts of Al, Si, P and S were on average 6 to 7% larger than all-electron PySCF's, by up to 0.6 eV, and some metals' were off by as large a share or more. A small shift whose initial- and final-state parts nearly cancel can be off by a larger one. A member with unlike atoms of an element gives the sort that its note names. Unless the quantity names an element, that atom can be of another element from one member to the next, as the one that binds comes first. Outside metals each face has its own zero, its vacuum level, so a change of binding energy between faces includes that of their potentials, and spectra wouldn't show it as it stands. Members can differ in their site and coverage, and their own records have the known errors."], "members": [{"member": "SiH3Cl", "note": "1s of surface O bonded to H and Al, and to Si of the species; its sort is unchecked against measurements", "r²SCAN": 2.12, "HSE06": 2.11, "PBEsol": 2.05}, {"member": "SiH2Cl2", "note": "1s of surface O bonded to H and Al, and to Si of the species; its sort is unchecked against measurements", "r²SCAN": 2.36, "HSE06": 2.35, "PBEsol": 2.28}, {"member": "SiHCl3", "note": "1s of surface O bonded to H and Al, and to Si of the species; its sort is unchecked against measurements", "r²SCAN": 2.28, "HSE06": 2.27, "PBEsol": 2.19}, {"member": "SiCl4", "note": "1s of surface O bonded to H and Al, and to Si of the species; its sort is unchecked against measurements", "r²SCAN": 2.8, "HSE06": 2.81, "PBEsol": 2.66}], "agreement": {"margin": 0.1, "all methods": {"on_each_member's_sign": {"agree": 4, "disagree": 0}, "on_each_pair's_order": {"agree": 5, "disagree": 0, "too_close_to_tell": 1}}, "HSE06 against r²SCAN": {"on_each_member's_sign": {"agree": 4, "disagree": 0}, "on_each_pair's_order": {"agree": 5, "disagree": 0, "too_close_to_tell": 1}, "mean_difference": -0.005, "mean_absolute_difference_as_percent_of_the_mean_size": 0.4, "mean_absolute_difference_in_changes_between_members_as_percent_of_their_mean_size": 2.8}, "PBEsol against r²SCAN": {"on_each_member's_sign": {"agree": 4, "disagree": 0}, "on_each_pair's_order": {"agree": 5, "disagree": 0, "too_close_to_tell": 1}, "mean_difference": -0.095, "mean_absolute_difference_as_percent_of_the_mean_size": 4.0, "mean_absolute_difference_in_changes_between_members_as_percent_of_their_mean_size": 10.4}}}]}